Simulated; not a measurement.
{"material": "perovskite GdScO₃, as a (111) film at +2% biaxial strain", "wanted": "its permittivity, soft modes and gap, as a capacitor's dielectric", "series": ["perovskite AScO₃, as a (111) film at +2% biaxial strain: A changes", "perovskite GdScO₃, as a (hkl) film at +2% biaxial strain: the film's plane changes", "perovskite GdScO₃, as a (111) film under biaxial strain: the strain changes"], "method": "Plane-wave PAW DFT in VASP 6.6.1 (a patched build, r10), at 0 K and without spin, in a neutral periodic cell, Gd₄Sc₄O₁₂. It has a cutoff of 600 eV, mostly the GW potentials, a correction for Pulay stress, and 16 k-points, moved a quarter of a step off Γ. The 4f shell of Gd is held in the core. The learned potential PET-MAD searched for distortions from 33 shaken starts, and PBEsol relaxed its lowest minimum. Each functional relaxed the atoms and the lattice itself, and went on downhill wherever a vibration at Γ was unstable, alone or with a strain, whose stiffness was taken from the learned potential. So only distortions with this cell's period were tried. The film is a bulk cell with no surfaces, which can stretch and shear out of its plane. Its strain is counted from the stress-free cell's lattice in the same functional, made cubic at its own volume, and is positive in tension. Force constants are by central differences: along all 57 directions in PBEsol, and along the soft and polar ones (9 in r²SCAN+rVV10 and 9 in the LDA) in the others, with PBEsol's between the rest. Optical permittivities and Born charges are by perturbation theory, which VASP doesn't have for meta-GGAs. So each permittivity that is labelled r²SCAN+rVV10 has that functional's structure and forces, but PBEsol's optical part and Born charges on that structure. For fields of 1 MV/cm, the atoms are relaxed at fixed strain under the field's forces on their zero-field Born charges, with the symmetry that the field leaves. Gaps are on a finer mesh through Γ. A hybrid's is for the r²SCAN+rVV10 structure, as PBEsol's gap there plus the hybrid's change from it on a coarse mesh. The dielectric-dependent hybrid is PBE0 with its share of exact exchange set to 1 over PBEsol's mean optical permittivity there.", "definitions": "Permittivities are relative and at fixed strain, for one domain with classical ions at 0 K, and have no part from moving walls, hopping defects or carriers. a, b and c are the conventional axes of the ideal perovskite structure, as this cell deforms them. Where it shears them, values along a, b and c are along the three perpendicular directions that lie nearest to them. A mean is a third of the trace. A numerical range is for every force constant being 0.1 eV/Å² stiffer or softer, and a permittivity is given as over a value where a direction that carries a dipole is too flat to resolve. The permittivity between two fields is the change in electric displacement over the change in field, each applied to the relaxed cell. An axis's soft mode is the lowest transverse vibration that gives at least a tenth of the ions' permittivity along it, or else the one that gives most. Where several give about a tenth, a slight change in the forces can change which that is. Even with no strain, a film's plane can split equal vibrations, and so their share. A negative frequency is an imaginary one. A polar distortion is one that allows a polarisation which the ions on their ideal sites wouldn't, and may be only a dopant's off-centring. Shifts are from the nearest ideal sites, less the anions' mean shift. Their polarisation has no part from the electrons, and includes that of the atoms that move around a dopant or vacancy, which isn't ferroelectricity. Space groups hold within 0.012 Å, and coordinations are Hoppe's effective ones. A cell's framework is the bonds of the cations on Sc's sites, up to 1.3 times each one's mean length. The cell counts as its phase while it keeps most of the ideal framework's bonds, gains few others, and keeps roughly its shape, so it may be tilted, distorted, or rebuilt around a dopant.", "known_errors": ["Against measurements, where the first method is judged by marks that were set beforehand. In these checks alone, a cell with any polar distortion counts as having a 1/ε of 0, since none of the measured crystals is ferroelectric.", "1/ε of zirconates, hafnates, scandates and like perovskites at room temperature, in r²SCAN+rVV10, PBEsol and the LDA: 22 values are off by a mean 10%, 13% and 11%, or with signs −2.5%, −8% and −2.3% (mark 20%). That passes.", "1/ε between undoped oxides or their axes, in r²SCAN+rVV10, PBEsol and the LDA: 20 changes are off by 23%, 24% and 26% of their mean size (mark 50%); the sign is right in 20, 20 and 20 of 20 (mark 80%). That passes. Scored again afterwards, with each polar cell's own permittivity: 20 changes are off by 24%, 26% and 26% of their mean size; the sign is right in 20, 19 and 20 of 20.", "Anatase's soft mode under strain, with no measurement on strained rutile, in r²SCAN+rVV10, PBEsol and the LDA: 3 changes are off by 113%, 121% and 62% of their mean size (mark 50%); the sign is right in 3, 3 and 3 of 3 (mark 100%). That misses.", "The permittivity in a field has no check against measurements for such oxides.", "Undoped oxides' soft modes at room temperature, in r²SCAN+rVV10, PBEsol and the LDA: 11 values are off by a mean 17%, 27% and 15%, or with signs −14%, −27% and −9% (mark 15%). That misses.", "Lattice constants from rutile to RuO₂, IrO₂ and SnO₂, in r²SCAN+rVV10, PBEsol and the LDA: 6 changes are off by 10%, 17% and 16% of their mean size (mark 20%); the sign is right in 6, 6 and 6 of 6 (mark 100%). That passes.", "Undoped oxides' lattice constants at room temperature, in r²SCAN+rVV10, PBEsol and the LDA: 12 values are off by a mean 0.2%, 0.3% and 1.2%, or with signs −0.2%, −0.3% and −1.2% (mark 0.5%). That passes.", "Undoped oxides' optical permittivity, which for the first method is PBEsol's on its structure, in r²SCAN+rVV10, PBEsol and the LDA: 7 values are off by a mean 15%, 16% and 15%, or with signs 15%, 16% and 15% (mark 10%). That misses.", "Undoped oxides' gaps, mostly optical ones, in HSE06, the dielectric-dependent hybrid, r²SCAN+rVV10, PBEsol and the LDA: 18 values are off by a mean 8%, 6%, 29%, 42% and 40%, or with signs −2.6%, 3.0%, −29%, −42% and −40% (mark 10%); 11 changes are off by 38%, 20%, 38%, 48% and 43% of their mean size (mark 50%); the sign is right in 10, 11, 10, 9 and 10 of 11 (mark 80%). That passes.", "A ferroelectric cell's permittivity is that of one frozen domain. So a dopant or strain that makes it more polar can lower it here, and yet raise it at room temperature, by bringing the Curie point nearer. No such permittivity has a check against measurements.", "A finer k-mesh moved a soft mode's force constant by up to 0.1 eV/Å² in rutile, anatase and SrTiO₃, which is about 3% of a permittivity of 100, and 30% of one of 1,000. Equivalent axes can differ by as much. Four cases were repeated whole on finer meshes, which moved their gaps by under 1%.", "In the first 63 repeats in Quantum ESPRESSO, with other potentials, PBEsol's 1/ε differed by a median 3%. Soft crystals differed more: KTaO₃'s permittivity was about 330 here and 2,500 there, and BaO's 109 and 75.", "The learned potential slightly favours polar forms. Of the first 135 cells that were searched again from another seed, two ended lower, by 1 and 4 meV per formula unit. "], "static_permittivity_normal_to_the_film": {"r²SCAN+rVV10": 26.3, "PBEsol": 27.6, "LDA": 25.7}, "static_permittivity_along_a_b_c": {"r²SCAN+rVV10": [23.1, 23.1, 29.4], "PBEsol": [24.0, 24.0, 30.6], "LDA": [22.7, 22.7, 28.0]}, "mean_static_permittivity": {"r²SCAN+rVV10": 25.2, "PBEsol": 26.2, "LDA": 24.4}, "principal_static_permittivities": {"r²SCAN+rVV10": [21.5, 24.8, 29.4], "PBEsol": [22.4, 25.5, 30.7], "LDA": [21.1, 24.2, 28.0]}, "optical_permittivity_along_a_b_c": {"PBEsol on the r²SCAN+rVV10 structure": [4.92, 4.92, 4.67], "PBEsol": [4.92, 4.92, 4.66], "LDA": [4.94, 4.94, 4.68]}, "normal to the film": {"static_permittivity's_numerical_range": {"r²SCAN+rVV10": [25.7, 26.9], "PBEsol": [26.9, 28.3], "LDA": [25.2, 26.3]}, "permittivity_between_fields_of_±1_MV_per_cm": {"r²SCAN+rVV10": 26.3, "PBEsol": 27.6, "LDA": 25.7}, "polarisation_gained_in_each_field_uC_per_cm2": {"r²SCAN+rVV10": [2.24, 2.24], "PBEsol": [2.35, 2.35], "LDA": [2.19, 2.19]}, "energy_stored_in_each_field_J_per_cm3": {"r²SCAN+rVV10": [1.12, 1.12], "PBEsol": [1.18, 1.18], "LDA": [1.1, 1.1]}}, "soft_mode_along_a_b_c_per_cm": {"r²SCAN+rVV10": [169, 169, 129], "PBEsol": [167, 167, 130], "LDA": [172, 172, 139]}, "its_share_of_the_ions'_permittivity": {"r²SCAN+rVV10": [0.24, 0.24, 0.57], "PBEsol": [0.22, 0.22, 0.54], "LDA": [0.22, 0.22, 0.54]}, "the_cell's_lowest_and_highest_optical_vibration_per_cm": {"PBEsol": [84, 654]}, "gap_eV": {"r²SCAN+rVV10": 5.07, "PBEsol": 4.51, "LDA": 4.5, "HSE06": 6.34, "dielectric-dependent hybrid": 6.65}, "dielectric-dependent_hybrid's_share_of_exact_exchange": 0.207, "space_group": {"r²SCAN+rVV10": "P2_1/c", "PBEsol": "P2_1/c", "LDA": "P2_1/c"}, "a_b_c_A": {"r²SCAN+rVV10": [3.944, 3.944, 4.024], "PBEsol": [3.933, 3.933, 4.017], "LDA": [3.9, 3.9, 3.974]}, "angles_deg": {"r²SCAN+rVV10": [91.3, 91.3, 92.5], "PBEsol": [91.2, 91.2, 92.5], "LDA": [91.3, 91.3, 92.4]}, "volume_per_formula_unit_A3": {"r²SCAN+rVV10": 62.52, "PBEsol": 62.03, "LDA": 60.35}, "mean_polar_shift_of_Sc_along_a_b_c_A": {"r²SCAN+rVV10": [0.0, 0.0, 0.0], "PBEsol": [0.0, 0.0, 0.0], "LDA": [0.0, 0.0, 0.0]}, "mean_angle_at_the_anions_that_join_octahedra_deg": {"r²SCAN+rVV10": 141.1, "PBEsol": 140.9, "LDA": 141.1}, "as_a_film": {"normal_along_a_b_c": [0.58, 0.58, 0.57], "mean_stress_in_the_plane_GPa": {"r²SCAN+rVV10": 3.3, "PBEsol": 3.0, "LDA": 3.1}, "energy_over_the_stress-free_cell_meV_per_formula_unit": {"r²SCAN+rVV10": 32.1, "PBEsol": 28.9, "LDA": 32.8}}, "what_explains_them_in_r²SCAN+rVV10": {"by_element": {"Gd": {"mean_bond_A": 2.358, "shortest_bond_A": 2.256, "coordination": 5.9, "largest_shift_A": 0.36, "mean_PBEsol_born_charge_along_a_b_c_e": [4.05, 4.05, 3.48]}, "Sc": {"mean_bond_A": 2.103, "shortest_bond_A": 2.074, "coordination": 6.0, "largest_shift_A": 0.0, "mean_PBEsol_born_charge_along_a_b_c_e": [4.09, 4.09, 3.93]}, "O": {"largest_shift_A": 0.73, "mean_PBEsol_born_charge_along_a_b_c_e": [-2.71, -2.71, -2.47]}}, "framework's_bonds": {"ideal": 24, "lost": 0, "new": 0}, "valence_edge": {"over_the_mean_potential_at_the_oxygen_cores_eV": 121.5, "elements'_shares": {"O": 0.94}}, "conduction_edge": {"over_the_mean_potential_at_the_oxygen_cores_eV": 126.57, "elements'_shares": {"Sc": 0.79, "Gd": 0.15, "O": 0.06}}}, "changes": {"from": "perovskite GdScO₃, as a (111) film at 0% biaxial strain", "1000 over the static permittivity normal to the film": {"r²SCAN+rVV10": -0.4, "PBEsol": -0.2, "LDA": -1.2, "methods_agree_on_the_sign": "too close to tell"}, "1000 over the mean static permittivity": {"r²SCAN+rVV10": 3.6, "PBEsol": 4.2, "LDA": 3.6, "methods_agree_on_the_sign": "yes"}, "the permittivity between fields of ±1 MV/cm normal to the film": {"r²SCAN+rVV10": 0.4, "PBEsol": 0.3, "LDA": 0.8, "methods_agree_on_the_sign": "too close to tell"}, "the gap, in eV": {"r²SCAN+rVV10": 0.2, "PBEsol": 0.2, "LDA": 0.2, "HSE06": 0.21, "dielectric-dependent hybrid": 0.22, "methods_agree_on_the_sign": "yes"}}, "r²SCAN+rVV10_structure": {"cell_A": [[3.859, 3.859, -0.012], [4.028, -4.028, 0.0], [0.169, 0.169, -8.044]], "fractional_positions": {"Gd": "0.9797 0.0599 0.4964; 0.0203 0.9401 0.0036; 0.5203 0.5599 0.5036; 0.4797 0.4401 0.9964", "Sc": "0.0000 0.5000 0.7500; 0.0000 0.5000 0.2500; 0.5000 0.0000 0.7500; 0.5000 0.0000 0.2500", "O": "0.1238 0.4491 0.4989; 0.8762 0.5509 0.0011; 0.1947 0.1982 0.8189; 0.3762 0.9491 0.5011; 0.1941 0.1951 0.1864; 0.6238 0.0509 0.9989; 0.3059 0.6951 0.8136; 0.3053 0.6982 0.1811; 0.6941 0.3049 0.6864; 0.8053 0.8018 0.6811; 0.6947 0.3018 0.3189; 0.8059 0.8049 0.3136"}}, "run_times": ["a search with the learned potential PET-MAD, 2 runs (20 atoms): 92 to 101 s each on 16 vCPUs (AMD EPYC).", "PBEsol relaxation in VASP, 4 runs (20 atoms): 90 to 224 s each on 16 vCPUs (AMD EPYC, Intel Xeon).", "PBEsol forces on displaced atoms in VASP, 5 runs (20 atoms): 430 to 713 s each on 16 vCPUs (AMD EPYC, Intel Xeon).", "r²SCAN+rVV10 relaxation in VASP, 2 runs (20 atoms): 606 to 675 s each on 16 vCPUs (AMD EPYC).", "PBEsol permittivity and Born charges by perturbation theory in VASP, 3 runs (20 atoms): 443 to 1,264 s each on 16 vCPUs (AMD EPYC).", "r²SCAN+rVV10 forces on displaced atoms in VASP, 5 runs (20 atoms): 491 to 754 s each on 16 vCPUs (AMD EPYC, Intel Xeon).", "r²SCAN+rVV10 relaxation under constant forces in VASP (20 atoms): 719 s on 16 vCPUs (AMD EPYC).", "r²SCAN+rVV10 levels on a fine mesh in VASP (20 atoms): 264 s on 16 vCPUs (AMD EPYC).", "PBEsol relaxation under constant forces in VASP (20 atoms): 160 s on 16 vCPUs (AMD EPYC).", "PBEsol levels on a fine mesh in VASP, 3 runs (20 atoms): 118 to 146 s each on 16 vCPUs (AMD EPYC, Intel Xeon).", "LDA relaxation in VASP, 2 runs (20 atoms): 166 to 186 s each on 16 vCPUs (AMD EPYC).", "LDA forces on displaced atoms in VASP, 2 runs (20 atoms): 443 to 471 s each on 16 vCPUs (AMD EPYC).", "LDA permittivity and Born charges by perturbation theory in VASP (20 atoms): 490 s on 16 vCPUs (AMD EPYC).", "LDA relaxation under constant forces in VASP (20 atoms): 117 s on 16 vCPUs (AMD EPYC).", "LDA levels on a fine mesh in VASP (20 atoms): 144 s on 16 vCPUs (AMD EPYC).", "HSE06 single point in VASP, 2 runs (20 atoms): 501 to 666 s each on 32 vCPUs (AMD EPYC).", "dielectric-dependent hybrid single point in VASP (20 atoms): 336 s on 32 vCPUs (AMD EPYC)."]}